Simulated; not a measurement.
{"material": "amorphous Ga₂O₃", "defect": "interstitial H", "method": "These results are calculated by density functional theory, in the hybrid HSE06 unless a key names another functional. The film is modelled by 6 periodic cells, with no surface, which were chosen from 8 for a low energy and a wide gap. First the learned potential PET-MAD-S 1.6 quenched them from the melt at about 50 K/ps, with springs to keep hot anions from pairing. r²SCAN then aged each by keeping whichever of over 100 local disturbances lowered it, and r²SCAN+rVV10 relaxed it to zero stress. Plain r²SCAN then relaxed its atoms once more. Each site is a random hollow of a cell. The film only relaxes about the defect, and isn't melted or annealed with it, so an impurity that was there during growth may be bonded otherwise. The search can move the defect by a bond or more, and to another place at each charge. Our plane-wave PAW DFT code relaxed each charge at fixed volume and spin, first in r²SCAN (500 eV) from distorted starts and from the neighbouring charges' structures, and then in HSE06 (450 eV) from the best of those, at the k-point (¼, ¼, ¼), with Γ too for the band edges. Spin–orbit coupling and zero-point motion are left out. Charged cells have Kumagai and Oba's correction, and vertical levels that of Gake et al., both in our own code, with the film's dielectric constants from perturbation theory in r²SCAN, at Γ in one to three of its cells.", "known_error": "In our tests, mostly on vacancies, H and main-group guests in oxides and nitrides, a site's thermodynamic level in HSE06 moved by 0.05 eV in VASP at the same structures (root mean square), by 0.2 in a cell four times as large, and by 0.2 with 60% more starts, which moved a mean of six sites by 0.1. Most hardly moved, and a few by 1 eV or more. Those starts moved HSE06's vertical levels by 0.4 eV, and formation energies in both HSE06 and r²SCAN by 0.2, apart from two sites in Si₃N₄. Where we compared them, HSE06's gaps of such cells lay from about 1.5 eV under measured ones (SiO₂ and AlN) to about 1 over (Nb₂O₅), so whether a level near an edge is in a real film's gap isn't settled.", "check_against_measurements": "In HSE06, eleven vertical levels in amorphous oxides were 0.9 eV from measured absorption, photoemission and detrapping energies (root mean square), which misses our bar of 0.6, though an absorption also has the attraction that these leave out. The error in a change was 1.2 eV, against 2.1 for predicting none. HSE06's thermodynamic levels in two silicate glasses failed against redox potentials in melts: under 80% of pairs were in order, and changes were worse than predicting none. A melt compensates each charge and these cells don't, and the errors follow the defect's charge, by about 1 eV for each unit.", "definitions": "A level is the Fermi level at which two relaxed charges are equal in energy, whatever barrier lies between them. A vertical level keeps the atoms of its first charge, and has no attraction between electron and hole. Each method's edges are its own highest filled and lowest empty levels of the same cell with nothing added. They can be tail states, and they and the film's own traps can lie on the miscoordinated atoms that a fast quench leaves. U is the level at which a charge gains an electron less that at which it loses one. It is given only at sites where every carrier is on or beside the defect, so its mean needn't be the difference of the mean levels. A carrier counts as spread if under about half of it lies in a sphere of 15 atoms' volume. So small a cell can't hold a shallow, hydrogen-like state. A state with no unpaired electron is spin-restricted. Each method has its own state of each charge, which is the lowest that it found, except that one with a spread carrier has to be 0.7 eV lower to count, and one with a carrier trapped elsewhere 0.5 eV. Charges that weren't tried can be lower, as the film itself can trap further carriers. A bond is any contact within 0.45 Å of the covalent radii's sum that no third atom bridges at over 80°. Formation energies have the Fermi level at the method's own valence edge, and exchange atoms with H₂ molecules. They leave out what the glass itself gained, where undoing the defect shows a gain. An atom's spin or share is that in its Voronoi cell.", "charges_tried": ["+1", "0", "−1"], "site": "5 of 6", "place_angstrom": [9.48, 6.59, 1.23], "the_host_cells_atoms_by_number_of_bonds_in_r2scan": {"Ga": {"4": 17, "5": 22, "6": 3}, "O": {"2": 1, "3": 54, "4": 8}}, "structure_before_relaxing_made_from_the_r2scan_host": {"lattice_angstrom": [[10.882, 0.037, -0.084], [0.038, 10.499, -0.013], [-0.081, -0.012, 10.532]], "positions_angstrom": {"Ga1": [6.39, 2.27, 8.42], "Ga2": [7.03, 3.82, 4.78], "Ga3": [2.25, 4.35, 4.91], "Ga4": [0.13, 8.71, 8.74], "Ga5": [3.5, 2.39, 10.21], "Ga6": [4.71, 9.32, 2.86], "Ga7": [4.74, 5.57, 3.38], "Ga8": [6.81, 8.85, 5.44], "Ga9": [7.49, 9.39, 2.06], "Ga10": [9.65, 9.71, 4.56], "Ga11": [5.75, 0.45, 0.28], "Ga12": [3.3, 2.16, 6.96], "Ga13": [8.71, 1.4, 6.09], "Ga14": [9.72, 4.22, 1.78], "Ga15": [6.18, 3.78, 1.15], "Ga16": [8.01, 6.52, 3.33], "Ga17": [10.08, 4.19, 5.67], "Ga18": [5.25, 7.58, 8.38], "Ga19": [0.63, 6.13, 3.08], "Ga20": [3.73, 9.44, 6.24], "Ga21": [4.33, 2.37, 3.46], "Ga22": [3.18, 7.29, 1.44], "Ga23": [5.77, 1.2, 5.47], "Ga24": [9.52, 2.74, 8.77], "Ga25": [3.07, 5.84, 9.56], "Ga26": [6.02, 7.25, 0.77], "Ga27": [4.87, 4.76, 6.8], "Ga28": [2.9, 10.19, 8.76], "Ga29": [0.58, 1.2, -0.06], "Ga30": [8.49, 0.08, 9.2], "Ga31": [8.65, 1.69, 1.49], "Ga32": [2.4, 0.4, 1.94], "Ga33": [0.32, 1.85, 3.88], "Ga34": [8.45, 7.88, 9.49], "Ga35": [7.88, 5.08, 9.71], "Ga36": [0.38, 5.89, -0.16], "Ga37": [10.35, 8.97, 1.28], "Ga38": [7.83, 6.4, 6.58], "Ga39": [0.29, 7.05, 6.09], "Ga40": [1.63, 9.01, 3.83], "Ga41": [1.24, 3.59, 8.26], "Ga42": [2.48, 4.13, 1.76], "O43": [3.3, 8.77, 4.62], "O44": [4.2, 0.75, 2.54], "O45": [6.68, 0.57, 9.2], "O46": [1.09, 10.23, 9.18], "O47": [3.31, 4.25, 0.1], "O48": [1.93, 6.86, 0.17], "O49": [5.47, 10.03, 6.07], "O50": [6.59, 7.87, 9.62], "O51": [7.78, 3.4, 8.97], "O52": [6.71, 4.86, 6.34], "O53": [6.95, 1.89, 6.66], "O54": [4.81, 3.92, 2.36], "O55": [4.06, 1.87, 5.28], "O56": [8.02, 7.46, 4.92], "O57": [10.19, 2.4, 2.28], "O58": [9.59, 5.05, 0.06], "O59": [0.23, 2.86, 9.76], "O60": [0.67, 10.34, 1.18], "O61": [6.36, 7.61, 6.83], "O62": [7.96, 3.42, 1.56], "O63": [9.43, 1.32, -0.16], "O64": [10.18, 0.94, 4.99], "O65": [4.86, 3.08, 7.71], "O66": [0.5, 3.53, 4.64], "O67": [2.97, 9.03, 2.12], "O68": [3.84, 8.72, 7.99], "O69": [7.64, 7.46, 1.82], "O70": [0.21, 8.63, 5.06], "O71": [11.5, 7.93, 2.47], "O72": [10.33, 7.66, 10.18], "O73": [4.34, 5.92, 8.11], "O74": [3.88, 0.43, 10.1], "O75": [8.68, 3.15, 5.12], "O76": [9.2, 9.07, 8.25], "O77": [1.01, 7.71, 7.57], "O78": [4.12, 4.98, 5.07], "O79": [0.69, 4.83, 1.65], "O80": [2.37, 3.75, 6.66], "O81": [9.24, 1.18, 7.84], "O82": [6.21, 2.33, 4.04], "O83": [9.22, -0.9, 2.78], "O84": [6.7, 5.23, 3.6], "O85": [2.81, 5.82, 2.65], "O86": [6.5, 5.37, 0.25], "O87": [10.45, 3.56, 7.34], "O88": [1.27, 6.02, 4.84], "O89": [5.7, 9.27, 1.15], "O90": [4.94, 7.18, 2.47], "O91": [2.6, 3.2, 3.38], "O92": [2.5, 2.25, 8.68], "O93": [1.51, 0.41, 3.61], "O94": [8.66, 9.34, 0.27], "O95": [6.35, 9.35, 3.68], "O96": [9.68, 5.94, 6.08], "O97": [2.8, 0.35, 7.02], "O98": [7.14, 0.73, 1.64], "O99": [4.34, 7.11, -0.1], "O100": [8.36, 6.29, 8.43], "O101": [9.62, 5.59, 3.08], "O102": [5.41, 2.44, 10.53], "O103": [2.17, 1.97, 0.94], "O104": [1.34, 5.28, 8.9], "O105": [8.18, 10.11, 5.59], "H106": [9.48, 6.59, 1.23]}}, "gap_in_hse06_ev": 3.75, "gap_in_r2scan_ev": 2.52, "levels": [{"charges": "+1/0", "above_valence_edge_in_hse06_ev": null, "below_conduction_edge_in_hse06_ev": null, "notes_on_hse06": ["Here there is no value, as a carrier is spread over the cell at charge 0."]}, {"charges": "0/−1", "above_valence_edge_in_hse06_ev": null, "below_conduction_edge_in_hse06_ev": null, "notes_on_hse06": ["Here there is no value, as a carrier is spread over the cell at charge 0."]}, {"charges": "+1/−1", "above_valence_edge_in_hse06_ev": 3.58, "below_conduction_edge_in_hse06_ev": 0.17, "above_valence_edge_in_r2scan_ev": 2.65}], "vertical_levels": [{"from_charge": "−1", "to_charge": "0", "above_valence_edge_in_hse06_ev": 0.63, "below_conduction_edge_in_hse06_ev": 3.12}], "states_in_hse06": [{"charge": "+1", "unpaired_electrons": 0, "carriers": "on or beside the defect", "lowest_of_the_charges_tried_at_fermi_levels": "below 3.58 eV", "formation_energy_in_hse06_ev": -2.64, "formation_energy_in_r2scan_ev": -1.72, "correction_included_in_hse06_ev": 0.18, "bonds_of_the_added_H": "O at 0.97 Å", "unpaired_electrons_tried_in_either_method": [0], "starts": {"HSE06": 2, "r²SCAN": 21}, "largest_force_ev_per_angstrom": 0.043, "relaxed_positions_of_atoms_that_moved_over_0.15_angstrom": {"Ga6": [4.8, 9.42, 2.72], "Ga16": [8.06, 6.41, 3.51], "O43": [3.07, 8.58, 4.75], "O49": [5.33, 9.98, 5.84], "O58": [9.53, 5.22, 0.16], "O69": [7.7, 7.27, 1.84], "O90": [4.99, 7.07, 2.35], "O95": [6.4, 9.19, 3.56], "H106": [8.44, 6.94, 1.3]}}, {"charge": "0", "unpaired_electrons": 1, "carriers": "some spread over the cell", "bonds_of_the_added_H": "O at 0.97 Å", "atoms_with_most_spin": [{"atom": "H106", "spin": 0.02}], "unpaired_electrons_tried_in_either_method": [1], "starts": {"HSE06": 4, "r²SCAN": 24}, "largest_force_ev_per_angstrom": 0.01, "relaxed_positions_of_atoms_that_moved_over_0.15_angstrom": {"Ga16": [8.07, 6.42, 3.52], "O58": [9.55, 5.17, 0.14], "O69": [7.69, 7.32, 1.89], "H106": [8.44, 7.05, 1.33]}}, {"charge": "−1", "unpaired_electrons": 0, "lowest_of_the_charges_tried_at_fermi_levels": "above 3.58 eV", "formation_energy_in_hse06_ev": 4.53, "formation_energy_in_r2scan_ev": 3.59, "correction_included_in_hse06_ev": 0.13, "bonds_of_the_added_H": "Ga at 1.62, Ga at 1.75 Å", "other_minima": [{"uncorrected_energy_over_this_in_hse06_ev": 0.09, "unpaired_electrons": 0}], "unpaired_electrons_tried_in_either_method": [0], "starts": {"HSE06": 2, "r²SCAN": 15}, "largest_force_ev_per_angstrom": 0.035, "relaxed_positions_of_atoms_that_moved_over_0.15_angstrom": {"Ga35": [7.95, 5.23, 9.75], "O50": [6.5, 7.99, 9.55], "O58": [9.76, 4.81, -0.1], "O61": [6.26, 7.56, 6.72], "O69": [7.51, 7.54, 1.93], "O100": [8.32, 6.32, 8.28], "H106": [8.42, 6.68, 0.15]}}]}